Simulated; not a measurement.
{"material": "amorphous Al₂Hf₂O₇ on GaSb", "family": "amorphous insulators on silicon, germanium and other cubic channels", "design": {"channel": "GaSb", "host": "Hf", "guest": "Al", "share": 0.5, "nitrogen": 0}, "what": "one periodic stack of amorphous Al₂Hf₂O₇ and GaSb(001), with two interfaces", "formula": "Al30Ga48Hf30O117Sb40", "method": "A stack is periodic, with two abrupt interfaces on GaSb(001), and has no native oxide, interlayer, hydrogen or fixed charge. Both of the channel's faces end in Ga. The insulator has just enough extra anions to take the electrons of the faces' cut bonds. The insulator was melted and quenched between the faces by the learned potential PET-MAD, with every mass set to 25 u, under restraints that keep the channel whole, its back bonds free of anions, the anions apart and the film unpolarised. Then r²SCAN relaxed it for up to about eight steps at one k-point, with the channel's inner planes held, and lined up the two sides by the potentials at their atoms. The insulator's edges are medians over 6 cells of the glass alone, which PET-MAD quenched and r²SCAN relaxed. They are from PBE0 with 1/ε∞ of exact exchange, in one snapshot of PET-MAD's zero-point and 300 K vibrations. The channel's edges are HSE06's at r²SCAN's lattice, with the valence edge raised as spin–orbit coupling raises r²SCAN's. The code is our DFT code, but for the channel's lattice and spin–orbit shift and the glass's ε∞, which are VASP's.", "check_against_measurements": {"summary": "This method failed its check, against internal photoemission from one group on 12 channels and photoemission from seven groups on silicon. Between channels, a change in the insulator's conduction edge over the channel's valence edge was 0.68 eV off (root mean square), where 0.5 was allowed and predicting no change gives 0.70. A change of insulator was 0.69 eV off for electrons, against 0.64, and 0.87 for holes, against 0.92. Without silica, both were about twice as far off as predicting no change. Against internal photoemission, the conduction edges of insulators other than silica lay 0.5 eV too low on silicon, on average, and 0.5 eV too high on germanium. Barriers for holes were 0.7 eV too high on average, and Al₂O₃'s and HfO₂'s on silicon 0.9 to 2.3 eV too high. Nine of the alloy channels weren't compared, SiGe among them. The channel's gap, which the barrier for electrons subtracts, is unchecked, as are the density, the permittivity and the bonds.", "properties": {}}, "caveats": ["The potential feels no long-range field, and it sets where the ions near the interface end up, and so the interface's dipole. Melting eight pairs again in r²SCAN moved their mean barriers by up to 0.7 eV, and the standard errors leave that out.", "A stack has a gap if r²SCAN gives it over 0.3 eV at its one k-point. The others are averaged in, and the mean is unsound if they are the majority.", "By our own rule, a cell is partly crystallised if its cations' strongest Bragg peak is over half a perfect crystal's. Glassy ones have 0.15 to 0.4 of it, and some lie between.", "The hybrid's gaps of these glasses can miss those of real films by about 2 eV either way. Silica's is 9.9 eV against a measured 8.9 (Afanas'ev and Stesmans, 2000)."], "against_photoemission": "This very pair wasn't compared. In the check's Al₂O₃ on GaSb, the insulator's conduction edge over the channel's valence edge is within 0.1 eV of one group's measured value, and the barrier for holes is 1.14 eV above what follows from that group's gap of the insulator. This design may miss by another amount.", "this_stack": {"electron_barrier_ev": 2.825, "hole_barrier_ev": 3.301, "r2scan_gap_at_one_k_point_ev": 0.248}, "mean_of_all_stacks": {"electron_barrier_ev": 2.599, "hole_barrier_ev": 3.527, "percent_with_a_gap": 90.0}, "partly_crystallised": false, "strongest_bragg_peak_of_the_cations": 0.237, "mean_atom_of_the_channel_faces": {"bonds_to_insulator_anions": 2.062, "bonds_to_insulator_cations": 0.188, "bonds_along_the_face": 0.25, "share_with_under_four_bonds": 0.062}, "largest_force_left_ev_angstrom": 0.057, "quench_ps": 13.8, "structure_from_learned_potential": {"lattice_angstrom": [[12.272, 0.0, 0.0], [0.0, 12.272, 0.0], [0.0, 0.0, 33.475]], "sites_fractional": [["Ga", 0.9787, 0.0028, 0.4464], ["Ga", 0.2836, 0.2436, 0.4591], ["Ga", 0.9761, 0.4763, 0.4571], ["Ga", 0.3667, 0.8085, 0.4666], ["Ga", 0.4754, 0.9799, 0.4531], ["Ga", 0.7643, 0.2653, 0.4695], ["Ga", 0.4702, 0.4687, 0.4551], ["Ga", 0.7993, 0.7965, 0.4663], ["Sb", 0.1314, 0.3686, 0.4169], ["Sb", 0.3748, 0.1179, 0.4061], ["Sb", 0.1333, 0.8693, 0.4189], ["Sb", 0.3726, 0.6303, 0.4141], ["Sb", 0.6275, 0.3676, 0.4158], ["Sb", 0.8615, 0.1433, 0.4076], ["Sb", 0.6347, 0.8694, 0.4159], ["Sb", 0.8769, 0.6326, 0.4146], ["Ga", 0.0042, 0.2552, 0.367], ["Ga", 0.2385, 0.9927, 0.3669], ["Ga", 0.0064, 0.7529, 0.369], ["Ga", 0.2472, 0.5012, 0.369], ["Ga", 0.5039, 0.2519, 0.3666], ["Ga", 0.7484, 0.0, 0.3672], ["Ga", 0.505, 0.7467, 0.3685], ["Ga", 0.7497, 0.5022, 0.3695], ["Sb", 0.125, 0.125, 0.3208], ["Sb", 0.375, 0.375, 0.3208], ["Sb", 0.125, 0.625, 0.3208], ["Sb", 0.375, 0.875, 0.3208], ["Sb", 0.625, 0.125, 0.3208], ["Sb", 0.875, 0.375, 0.3208], ["Sb", 0.625, 0.625, 0.3208], ["Sb", 0.875, 0.875, 0.3208], ["Ga", 0.0, 0.0, 0.275], ["Ga", 0.25, 0.25, 0.275], ["Ga", 0.0, 0.5, 0.275], ["Ga", 0.25, 0.75, 0.275], ["Ga", 0.5, 0.0, 0.275], ["Ga", 0.75, 0.25, 0.275], ["Ga", 0.5, 0.5, 0.275], ["Ga", 0.75, 0.75, 0.275], ["Sb", 0.125, 0.375, 0.2291], ["Sb", 0.375, 0.125, 0.2291], ["Sb", 0.125, 0.875, 0.2291], ["Sb", 0.375, 0.625, 0.2291], ["Sb", 0.625, 0.375, 0.2291], ["Sb", 0.875, 0.125, 0.2291], ["Sb", 0.625, 0.875, 0.2291], ["Sb", 0.875, 0.625, 0.2291], ["Ga", 0.0, 0.25, 0.1833], ["Ga", 0.25, 0.0, 0.1833], ["Ga", 0.0, 0.75, 0.1833], ["Ga", 0.25, 0.5, 0.1833], ["Ga", 0.5, 0.25, 0.1833], ["Ga", 0.75, 0.0, 0.1833], ["Ga", 0.5, 0.75, 0.1833], ["Ga", 0.75, 0.5, 0.1833], ["Sb", 0.125, 0.125, 0.1375], ["Sb", 0.375, 0.375, 0.1375], ["Sb", 0.125, 0.625, 0.1375], ["Sb", 0.375, 0.875, 0.1375], ["Sb", 0.625, 0.125, 0.1375], ["Sb", 0.875, 0.375, 0.1375], ["Sb", 0.625, 0.625, 0.1375], ["Sb", 0.875, 0.875, 0.1375], ["Ga", 0.9966, 0.0027, 0.0901], ["Ga", 0.2592, 0.2475, 0.089], ["Ga", 0.0077, 0.4869, 0.0901], ["Ga", 0.2462, 0.7565, 0.0922], ["Ga", 0.4918, 0.0092, 0.0923], ["Ga", 0.7456, 0.2607, 0.0898], ["Ga", 0.5023, 0.4968, 0.0912], ["Ga", 0.7598, 0.7415, 0.0943], ["Sb", 0.1361, 0.3673, 0.0398], ["Sb", 0.3619, 0.1085, 0.0398], ["Sb", 0.1296, 0.8791, 0.0417], ["Sb", 0.3665, 0.6269, 0.0488], ["Sb", 0.6124, 0.3745, 0.0415], ["Sb", 0.8666, 0.1254, 0.0468], ["Sb", 0.6325, 0.8783, 0.0563], ["Sb", 0.8762, 0.6138, 0.0478], ["Ga", 0.0212, 0.2121, 0.9992], ["Ga", 0.1964, 0.9833, 0.973], ["Ga", 0.0208, 0.7174, 0.0071], ["Ga", 0.2323, 0.5365, 0.9973], ["Ga", 0.5352, 0.1727, 0.9989], ["Ga", 0.7124, 0.0045, 0.0018], ["Ga", 0.5132, 0.7494, 0.0158], ["Ga", 0.7183, 0.5353, 0.0017], ["O", 0.5426, 0.8128, 0.6921], ["O", 0.0014, 0.3426, 0.6562], ["O", 0.9256, 0.7577, 0.6681], ["O", 0.3544, 0.4691, 0.702], ["Hf", 0.5427, 0.0396, 0.7731], ["O", 0.3532, 0.9053, 0.7693], ["O", 0.9915, 0.716, 0.8172], ["Al", 0.5295, 0.0865, 0.54], ["O", 0.8243, 0.222, 0.8373], ["O", 0.7944, 0.0271, 0.9584], ["Al", 0.1629, 0.0465, 0.8203], ["Al", 0.1234, 0.6564, 0.8386], ["O", 0.6897, 0.1358, 0.9029], ["O", 0.7096, 0.6253, 0.6607], ["Hf", 0.4909, 0.6566, 0.5441], ["Hf", 0.3498, 0.4261, 0.5334], ["O", 0.566, 0.0276, 0.9781], ["O", 0.9536, 0.384, 0.8637], ["Hf", 0.4912, 0.9377, 0.9329], ["O", 0.9727, 0.0252, 0.7132], ["O", 0.4936, 0.3895, 0.6409], ["Al", 0.103, 0.5432, 0.9307], ["Al", 0.3129, 0.2215, 0.7707], ["O", 0.8594, 0.9374, 0.4752], ["O", 0.476, 0.5171, 0.5073], ["O", 0.993, 0.0835, 0.4963], ["Hf", 0.7354, 0.998, 0.6089], ["Hf", 0.9726, 0.1952, 0.6821], ["O", 0.9521, 0.5197, 0.9299], ["O", 0.253, 0.5356, 0.9407], ["O", 0.5854, 0.5748, 0.5987], ["Al", 0.8495, 0.6822, 0.8394], ["Al", 0.7454, 0.1154, 0.8131], ["Al", 0.9551, 0.3767, 0.9182], ["Hf", 0.5787, 0.6498, 0.9371], ["Al", 0.7639, 0.6771, 0.5452], ["Al", 0.0857, 0.4485, 0.5402], ["O", 0.388, 0.5334, 0.5772], ["O", 0.5823, 0.6677, 0.8772], ["O", 0.6016, 0.3246, 0.8652], ["O", 0.5035, 0.003, 0.7172], ["Hf", 0.8157, 0.0146, 0.7352], ["O", 0.6877, 0.1236, 0.761], ["O", 0.7438, 0.7743, 0.8263], ["O", 0.7312, 0.4405, 0.7184], ["Hf", 0.3904, 0.8639, 0.712], ["Hf", 0.7689, 0.3715, 0.8513], ["O", 0.7016, 0.3585, 0.7933], ["O", 0.249, 0.9752, 0.6969], ["O", 0.4621, 0.1029, 0.895], ["Hf", 0.6432, 0.5314, 0.7565], ["Al", 0.0633, 0.3854, 0.8302], ["O", 0.3867, 0.7446, 0.5137], ["O", 0.8749, 0.7127, 0.8908], ["O", 0.6019, 0.1583, 0.8247], ["O", 0.799, 0.3515, 0.9116], ["O", 0.1066, 0.1292, 0.5658], ["O", 0.3805, 0.8865, 0.6472], ["O", 0.0902, 0.9464, 0.7928], ["O", 0.0898, 0.1016, 0.9676], ["O", 0.5669, 0.2077, 0.5645], ["O", 0.4501, 0.6216, 0.6544], ["Al", 0.4008, 0.6027, 0.7039], ["Hf", 0.123, 0.0061, 0.7343], ["Al", 0.3199, 0.0696, 0.8949], ["O", 0.4706, 0.7302, 0.8201], ["Al", 0.0116, 0.8275, 0.7787], ["Al", 0.2096, 0.302, 0.9017], ["O", 0.2048, 0.1565, 0.903], ["O", 0.9022, 0.1276, 0.907], ["O", 0.6331, 0.694, 0.5256], ["O", 0.8816, 0.3237, 0.5662], ["O", 0.4431, 0.1708, 0.7816], ["O", 0.8776, 0.3683, 0.4732], ["O", 0.5406, 0.3549, 0.7469], ["Al", 0.9538, 0.1842, 0.8148], ["O", 0.4092, 0.2111, 0.6524], ["O", 0.4967, 0.7897, 0.9607], ["Hf", 0.7332, 0.5046, 0.6091], ["O", 0.323, 0.7199, 0.7129], ["Al", 0.6019, 0.9519, 0.6806], ["Hf", 0.5984, 0.8327, 0.8515], ["Al", 0.4902, 0.6002, 0.8412], ["O", 0.6373, 0.8724, 0.6316], ["O", 0.8793, 0.8592, 0.7625], ["O", 0.8417, 0.9939, 0.5655], ["O", 0.6129, 0.6447, 0.9985], ["O", 0.0701, 0.3058, 0.5323], ["O", 0.0661, 0.4415, 0.5923], ["O", 0.6818, 0.3542, 0.6066], ["Al", 0.0898, 0.1722, 0.516], ["O", 0.2249, 0.7509, 0.8289], ["O", 0.2526, 0.0517, 0.6225], ["O", 0.1052, 0.3879, 0.9228], ["O", 0.3731, 0.3568, 0.4754], ["O", 0.104, 0.6102, 0.9807], ["O", 0.123, 0.9218, 0.9261], ["Al", 0.2776, 0.4379, 0.8313], ["O", 0.6059, 0.2495, 0.6862], ["O", 0.2289, 0.1651, 0.5029], ["Hf", 0.7893, 0.2095, 0.9442], ["O", 0.885, 0.5391, 0.6331], ["O", 0.0879, 0.8235, 0.7331], ["Hf", 0.0318, 0.2683, 0.5954], ["O", 0.4797, 0.5336, 0.9358], ["Al", 0.2441, 0.9256, 0.6454], ["O", 0.7287, 0.5733, 0.9428], ["O", 0.6476, 0.8923, 0.9069], ["O", 0.2099, 0.4858, 0.5219], ["O", 0.494, 0.7706, 0.5906], ["O", 0.613, 0.988, 0.5655], ["O", 0.5174, 0.9378, 0.8179], ["O", 0.368, 0.5251, 0.8602], ["O", 0.9763, 0.5036, 0.5132], ["O", 0.2084, 0.1198, 0.7781], ["Hf", 0.5669, 0.2262, 0.6285], ["O", 0.7846, 0.5305, 0.5529], ["Hf", 0.5842, 0.7154, 0.6419], ["O", 0.9583, 0.1494, 0.6279], ["O", 0.3515, 0.3485, 0.7996], ["O", 0.1881, 0.3359, 0.8509], ["O", 0.7428, 0.993, 0.6806], ["O", 0.1238, 0.1551, 0.7018], ["O", 0.8787, 0.0859, 0.7877], ["O", 0.2716, 0.9989, 0.8507], ["Hf", 0.7857, 0.9934, 0.8973], ["O", 0.0979, 0.6544, 0.8921], ["Hf", 0.354, 0.8495, 0.8248], ["Hf", 0.5307, 0.3221, 0.8057], ["Hf", 0.0484, 0.0651, 0.9062], ["Hf", 0.2694, 0.1501, 0.5713], ["O", 0.7764, 0.1494, 0.5105], ["Hf", 0.2573, 0.1706, 0.6658], ["O", 0.8061, 0.545, 0.856], ["O", 0.1462, 0.516, 0.8228], ["O", 0.3152, 0.2482, 0.7193], ["O", 0.7753, 0.7088, 0.5965], ["Al", 0.7513, 0.7975, 0.7723], ["O", 0.8479, 0.7338, 0.5102], ["O", 0.7397, 0.658, 0.7636], ["O", 0.7248, 0.1555, 0.6139], ["O", 0.7162, 0.352, 0.5156], ["O", 0.0186, 0.2964, 0.7939], ["O", 0.5228, 0.0745, 0.4898], ["O", 0.5535, 0.0491, 0.6392], ["Hf", 0.4419, 0.3401, 0.6969], ["O", 0.0548, 0.1125, 0.8462], ["Al", 0.8501, 0.4233, 0.5245], ["O", 0.4432, 0.8638, 0.8823], ["Al", 0.0174, 0.4826, 0.6404], ["Al", 0.3645, 0.4808, 0.9136], ["O", 0.9414, 0.9308, 0.8886], ["O", 0.3411, 0.3436, 0.91], ["O", 0.086, 0.5808, 0.6681], ["O", 0.5492, 0.4991, 0.8112], ["O", 0.8359, 0.1987, 0.7135], ["Al", 0.5761, 0.1789, 0.8764], ["O", 0.1914, 0.2501, 0.6208], ["O", 0.9373, 0.2849, 0.9609], ["O", 0.4034, 0.042, 0.5643], ["Hf", 0.735, 0.2451, 0.5607], ["Hf", 0.7061, 0.2889, 0.7299], ["Al", 0.8378, 0.6765, 0.6426], ["O", 0.3439, 0.2866, 0.5621], ["O", 0.7319, 0.9925, 0.8418], ["Hf", 0.4851, 0.9315, 0.6018], ["Al", 0.8374, 0.5807, 0.9088], ["O", 0.9575, 0.7819, 0.9639], ["O", 0.3299, 0.9937, 0.942], ["O", 0.6644, 0.2247, 0.9804], ["Hf", 0.0127, 0.7968, 0.912], ["O", 0.522, 0.5952, 0.7312], ["Hf", 0.0775, 0.7361, 0.6802], ["Al", 0.8621, 0.0326, 0.5163], ["O", 0.681, 0.916, 0.7574], ["O", 0.1471, 0.8286, 0.641], ["Al", 0.4643, 0.5143, 0.6201]]}, "structure_after_r2scan": {"lattice_angstrom": [[12.272, 0.0, 0.0], [0.0, 12.272, 0.0], [0.0, 0.0, 33.475]], "sites_fractional": [["Ga", 0.9804, 0.9988, 0.4476], ["Ga", 0.2845, 0.241, 0.46], ["Ga", 0.9774, 0.4731, 0.4581], ["Ga", 0.3744, 0.8129, 0.4695], ["Ga", 0.4831, 0.9825, 0.4527], ["Ga", 0.7648, 0.2609, 0.4708], ["Ga", 0.469, 0.4644, 0.4567], ["Ga", 0.8017, 0.7922, 0.4661], ["Sb", 0.1329, 0.3674, 0.4178], ["Sb", 0.3759, 0.1169, 0.4064], ["Sb", 0.1333, 0.8667, 0.4183], ["Sb", 0.3731, 0.6293, 0.4149], ["Sb", 0.6276, 0.3665, 0.4155], ["Sb", 0.8632, 0.1408, 0.4075], ["Sb", 0.6378, 0.8685, 0.4161], ["Sb", 0.8795, 0.6298, 0.4152], ["Ga", 0.0056, 0.2563, 0.3675], ["Ga", 0.2394, 0.9925, 0.367], ["Ga", 0.0051, 0.7522, 0.3689], ["Ga", 0.2485, 0.5008, 0.3696], ["Ga", 0.5031, 0.2511, 0.3668], ["Ga", 0.7473, 0.9987, 0.3673], ["Ga", 0.5047, 0.7475, 0.3691], ["Ga", 0.7501, 0.5029, 0.3699], ["Sb", 0.125, 0.125, 0.3208], ["Sb", 0.375, 0.375, 0.3208], ["Sb", 0.125, 0.625, 0.3208], ["Sb", 0.375, 0.875, 0.3208], ["Sb", 0.625, 0.125, 0.3208], ["Sb", 0.875, 0.375, 0.3208], ["Sb", 0.625, 0.625, 0.3208], ["Sb", 0.875, 0.875, 0.3208], ["Ga", 0.0, 0.0, 0.275], ["Ga", 0.25, 0.25, 0.275], ["Ga", 0.0, 0.5, 0.275], ["Ga", 0.25, 0.75, 0.275], ["Ga", 0.5, 0.0, 0.275], ["Ga", 0.75, 0.25, 0.275], ["Ga", 0.5, 0.5, 0.275], ["Ga", 0.75, 0.75, 0.275], ["Sb", 0.125, 0.375, 0.2291], ["Sb", 0.375, 0.125, 0.2291], ["Sb", 0.125, 0.875, 0.2291], ["Sb", 0.375, 0.625, 0.2291], ["Sb", 0.625, 0.375, 0.2291], ["Sb", 0.875, 0.125, 0.2291], ["Sb", 0.625, 0.875, 0.2291], ["Sb", 0.875, 0.625, 0.2291], ["Ga", 0.0, 0.25, 0.1833], ["Ga", 0.25, 0.0, 0.1833], ["Ga", 0.0, 0.75, 0.1833], ["Ga", 0.25, 0.5, 0.1833], ["Ga", 0.5, 0.25, 0.1833], ["Ga", 0.75, 0.0, 0.1833], ["Ga", 0.5, 0.75, 0.1833], ["Ga", 0.75, 0.5, 0.1833], ["Sb", 0.125, 0.125, 0.1375], ["Sb", 0.375, 0.375, 0.1375], ["Sb", 0.125, 0.625, 0.1375], ["Sb", 0.375, 0.875, 0.1375], ["Sb", 0.625, 0.125, 0.1375], ["Sb", 0.875, 0.375, 0.1375], ["Sb", 0.625, 0.625, 0.1375], ["Sb", 0.875, 0.875, 0.1375], ["Ga", 0.001, 0.9988, 0.0907], ["Ga", 0.257, 0.2478, 0.0896], ["Ga", 0.0062, 0.4862, 0.0899], ["Ga", 0.2457, 0.7556, 0.0914], ["Ga", 0.4902, 0.0097, 0.0931], ["Ga", 0.7482, 0.257, 0.0889], ["Ga", 0.5015, 0.4957, 0.09], ["Ga", 0.755, 0.7464, 0.0938], ["Sb", 0.1311, 0.3627, 0.0394], ["Sb", 0.3508, 0.1013, 0.0422], ["Sb", 0.123, 0.8716, 0.0398], ["Sb", 0.3609, 0.622, 0.0476], ["Sb", 0.6111, 0.3699, 0.0394], ["Sb", 0.8676, 0.1143, 0.0478], ["Sb", 0.6273, 0.8822, 0.054], ["Sb", 0.8682, 0.6117, 0.0485], ["Ga", 0.0143, 0.2054, 0.9999], ["Ga", 0.1802, 0.9732, 0.971], ["Ga", 0.0082, 0.7128, 0.0054], ["Ga", 0.2215, 0.531, 0.9972], ["Ga", 0.5221, 0.1684, 0.0021], ["Ga", 0.6962, 0.0166, 0.9999], ["Ga", 0.5059, 0.7479, 0.016], ["Ga", 0.7138, 0.5352, 0.001], ["O", 0.5441, 0.8103, 0.6922], ["O", 0.0024, 0.3378, 0.6568], ["O", 0.922, 0.7564, 0.666], ["O", 0.3726, 0.4677, 0.7084], ["Hf", 0.537, 0.0361, 0.7748], ["O", 0.3365, 0.9047, 0.7686], ["O", 0.9827, 0.7091, 0.8159], ["Al", 0.5316, 0.0825, 0.5404], ["O", 0.8158, 0.2205, 0.8377], ["O", 0.7853, 0.0146, 0.9571], ["Al", 0.1509, 0.0443, 0.8198], ["Al", 0.1089, 0.6493, 0.8378], ["O", 0.6748, 0.1318, 0.9052], ["O", 0.713, 0.6184, 0.6603], ["Hf", 0.49, 0.6533, 0.5454], ["Hf", 0.3504, 0.4234, 0.535], ["O", 0.5421, 0.0233, 0.977], ["O", 0.9401, 0.3785, 0.8657], ["Hf", 0.4744, 0.9306, 0.9329], ["O", 0.9689, 0.021, 0.7134], ["O", 0.4884, 0.3837, 0.6409], ["Al", 0.0896, 0.5375, 0.9312], ["Al", 0.3035, 0.2169, 0.7705], ["O", 0.8617, 0.9332, 0.4753], ["O", 0.4753, 0.5149, 0.5083], ["O", 0.995, 0.0792, 0.4966], ["Hf", 0.7366, 0.9937, 0.6097], ["Hf", 0.9705, 0.1907, 0.6824], ["O", 0.9376, 0.5149, 0.9303], ["O", 0.2403, 0.5294, 0.9409], ["O", 0.5851, 0.5699, 0.599], ["Al", 0.8242, 0.6681, 0.8336], ["Al", 0.7385, 0.1181, 0.8123], ["Al", 0.9409, 0.3709, 0.9203], ["Hf", 0.563, 0.6379, 0.9387], ["Al", 0.7617, 0.6726, 0.5443], ["Al", 0.0865, 0.4437, 0.5408], ["O", 0.3875, 0.5313, 0.5789], ["O", 0.5599, 0.6561, 0.8786], ["O", 0.5856, 0.317, 0.8666], ["O", 0.502, 0.9982, 0.7186], ["Hf", 0.8127, 0.0107, 0.7358], ["O", 0.6806, 0.1229, 0.7608], ["O", 0.7239, 0.7806, 0.8307], ["O", 0.7372, 0.4378, 0.7247], ["Hf", 0.3896, 0.8612, 0.7123], ["Hf", 0.7547, 0.3642, 0.855], ["O", 0.6917, 0.3586, 0.7963], ["O", 0.2457, 0.972, 0.6959], ["O", 0.4473, 0.0961, 0.8935], ["Hf", 0.6563, 0.5229, 0.7651], ["Al", 0.0497, 0.3825, 0.8319], ["O", 0.3858, 0.7431, 0.5156], ["O", 0.8619, 0.7033, 0.8856], ["O", 0.5928, 0.154, 0.8249], ["O", 0.7846, 0.3409, 0.9148], ["O", 0.1075, 0.1249, 0.566], ["O", 0.3798, 0.8803, 0.6479], ["O", 0.0828, 0.9422, 0.7922], ["O", 0.0753, 0.0924, 0.9668], ["O", 0.5681, 0.2035, 0.5649], ["O", 0.4597, 0.6149, 0.6578], ["Al", 0.4237, 0.5996, 0.7091], ["Hf", 0.1197, 0.0007, 0.7341], ["Al", 0.3055, 0.0636, 0.8946], ["O", 0.448, 0.7195, 0.8208], ["Al", 0.0077, 0.8205, 0.7793], ["Al", 0.1947, 0.2945, 0.9035], ["O", 0.1898, 0.1491, 0.9031], ["O", 0.8891, 0.1224, 0.907], ["O", 0.6309, 0.6908, 0.5252], ["O", 0.8816, 0.3212, 0.567], ["O", 0.4314, 0.1633, 0.7829], ["O", 0.8765, 0.3661, 0.4728], ["O", 0.5391, 0.3412, 0.7484], ["Al", 0.945, 0.1826, 0.8153], ["O", 0.4087, 0.203, 0.6526], ["O", 0.4842, 0.7815, 0.96], ["Hf", 0.7332, 0.5001, 0.6077], ["O", 0.3421, 0.7128, 0.7188], ["Al", 0.6009, 0.948, 0.6813], ["Hf", 0.5718, 0.8173, 0.8529], ["Al", 0.4706, 0.59, 0.842], ["O", 0.639, 0.8689, 0.6316], ["O", 0.8749, 0.8566, 0.7644], ["O", 0.8423, 0.9923, 0.566], ["O", 0.6036, 0.6398, 0.9992], ["O", 0.0704, 0.3015, 0.5327], ["O", 0.0696, 0.436, 0.5931], ["O", 0.6804, 0.3506, 0.6062], ["Al", 0.0919, 0.1681, 0.5165], ["O", 0.2083, 0.7464, 0.8279], ["O", 0.2533, 0.0434, 0.6215], ["O", 0.0911, 0.3818, 0.9245], ["O", 0.374, 0.3536, 0.4766], ["O", 0.0921, 0.6025, 0.9813], ["O", 0.1078, 0.9114, 0.9248], ["Al", 0.2627, 0.4301, 0.8318], ["O", 0.6072, 0.2531, 0.6853], ["O", 0.2309, 0.1597, 0.5033], ["Hf", 0.7827, 0.1954, 0.9459], ["O", 0.8869, 0.5338, 0.631], ["O", 0.0826, 0.8161, 0.7331], ["Hf", 0.0344, 0.2629, 0.5961], ["O", 0.4665, 0.5194, 0.9388], ["Al", 0.2434, 0.9186, 0.645], ["O", 0.7178, 0.5707, 0.9424], ["O", 0.6272, 0.8908, 0.9049], ["O", 0.2109, 0.4812, 0.5225], ["O", 0.4949, 0.7663, 0.5918], ["O", 0.6138, 0.9848, 0.5664], ["O", 0.5073, 0.9252, 0.816], ["O", 0.3532, 0.5137, 0.8617], ["O", 0.9765, 0.4988, 0.5141], ["O", 0.1975, 0.1173, 0.7777], ["Hf", 0.5645, 0.2231, 0.6281], ["O", 0.7821, 0.5266, 0.5514], ["Hf", 0.589, 0.7117, 0.6418], ["O", 0.9579, 0.1452, 0.6282], ["O", 0.3392, 0.3418, 0.8005], ["O", 0.1742, 0.3313, 0.8529], ["O", 0.7409, 0.9905, 0.6812], ["O", 0.1217, 0.1496, 0.7014], ["O", 0.8716, 0.0884, 0.7865], ["O", 0.2573, 0.994, 0.8502], ["Hf", 0.7694, 0.9847, 0.896], ["O", 0.0858, 0.6454, 0.8915], ["Hf", 0.335, 0.8452, 0.8238], ["Hf", 0.5183, 0.3156, 0.8068], ["Hf", 0.0333, 0.0559, 0.9057], ["Hf", 0.271, 0.1448, 0.5712], ["O", 0.7795, 0.1448, 0.5107], ["Hf", 0.2572, 0.1603, 0.6661], ["O", 0.7846, 0.5342, 0.8565], ["O", 0.1342, 0.5094, 0.8227], ["O", 0.3126, 0.2436, 0.7191], ["O", 0.772, 0.7025, 0.5958], ["Al", 0.7478, 0.8008, 0.7778], ["O", 0.8482, 0.7305, 0.5104], ["O", 0.7642, 0.6482, 0.7806], ["O", 0.7232, 0.1508, 0.6144], ["O", 0.7165, 0.3456, 0.5162], ["O", 0.0084, 0.295, 0.7949], ["O", 0.5295, 0.0758, 0.4899], ["O", 0.5521, 0.0438, 0.6404], ["Hf", 0.4427, 0.3321, 0.6977], ["O", 0.0424, 0.1074, 0.8459], ["Al", 0.8501, 0.4185, 0.5246], ["O", 0.4211, 0.8592, 0.8814], ["Al", 0.0179, 0.477, 0.6406], ["Al", 0.3515, 0.4698, 0.9154], ["O", 0.926, 0.9247, 0.8881], ["O", 0.3263, 0.333, 0.9132], ["O", 0.0826, 0.5758, 0.6691], ["O", 0.5353, 0.4919, 0.8125], ["O", 0.8322, 0.1962, 0.713], ["Al", 0.5631, 0.1714, 0.8769], ["O", 0.1929, 0.2423, 0.6214], ["O", 0.9258, 0.2771, 0.9625], ["O", 0.4056, 0.0371, 0.5639], ["Hf", 0.7375, 0.2392, 0.5617], ["Hf", 0.7032, 0.2841, 0.731], ["Al", 0.8389, 0.6699, 0.6409], ["O", 0.3441, 0.2826, 0.5627], ["O", 0.7303, 0.9994, 0.8406], ["Hf", 0.4851, 0.9279, 0.6025], ["Al", 0.8253, 0.5776, 0.9077], ["O", 0.943, 0.7661, 0.9604], ["O", 0.3133, 0.9871, 0.9414], ["O", 0.6727, 0.1792, 0.9917], ["Hf", 0.9968, 0.7869, 0.9088], ["O", 0.5478, 0.5966, 0.7358], ["Hf", 0.0714, 0.7311, 0.6802], ["Al", 0.8642, 0.0279, 0.5167], ["O", 0.6783, 0.9129, 0.7582], ["O", 0.1489, 0.819, 0.6419], ["Al", 0.4646, 0.5112, 0.6216]]}, "definitions": "The barrier for holes is the channel's valence edge less the insulator's, and that for electrons is the insulator's conduction edge less the channel's. By our own rule, the glass's valence edge passes over one filled level for every 20 anions, which in oxides usually puts it 0.2 to 0.7 eV under the highest, and with nitrogen can put it further. Its conduction edge passes over up to as many empty levels that are spread over fewer than ten atoms.", "run_times": ["r²SCAN and HSE06 on the channel's crystal in our DFT code (8 atoms): 64 s on 16 vCPUs (AMD EPYC).", "melt, quench and vibrations of the glass with PET-MAD, 6 runs (110 atoms): 1,183 to 3,055 s each on 4 vCPUs (AMD EPYC, Intel Xeon).", "r²SCAN relaxation of the glass in our DFT code, 6 runs (110 atoms): 103 to 421 s each on 16 vCPUs (AMD EPYC, Intel Xeon).", "levels of the glass in our DFT code, once with HSE06 and twice with dielectric-dependent PBE0, 6 runs (110 atoms): 289 to 497 s each on 16 vCPUs (AMD EPYC).", "melt and quench of the insulator on the channel with PET-MAD, 10 runs (265 atoms): 516 to 1,347 s each on 16 vCPUs (AMD EPYC, Intel Xeon).", "r²SCAN relaxation of the stack in our DFT code, 10 runs (265 atoms): 370 to 1,816 s each on 16 vCPUs (AMD EPYC, Intel Xeon)."]}